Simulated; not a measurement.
{"formula": "VWMn4", "space_group": "F-43m", "property": "magnetic ground state among collinear orders", "method": {"name": "r²SCAN", "program": "dft", "known_error": "On metals of V to Ni other than oxides and halides in our tests, it told rightly whether a magnet has a net moment or is an antiferromagnet in 82 of 96, made strong magnets' net moments 14% too large on average, and gave moments to 13 of 22 that have no magnetic order. Its competing phases and elements may have used any of our builds. Put on one zero, their energies agreed within 0.13 meV per atom in nine of ten, but about one magnetic run in fifty ended in another state."}, "notes": ["The moments are spins alone, and a site's is that within a sphere whose radius is about 0.4 of its atom's shortest bond.", "The values with spin–orbit coupling rest on a further run, with no atom moved and the spins started along c. All the others leave it out.", "The polarisation is averaged over about 0.1 eV.", "Moments that are too large can reverse the polarisation's sign, as they do in iron.", "In our tests r²SCAN made most magnetic metals' net moments too large, a few by over half. A weak moment can be several times too large, and even a large one may not be real."], "caution": "Some of these results are doubtful; see the notes after them.", "values": {"magnetic_order": "ferrimagnetic", "kind_of_order_is_decided_in_this_method": false, "net_moment_μB_per_formula_unit": 1.08, "magnetisation_T": 0.17, "site_moments_μB": {"V": 0.89, "W": -0.05, "Mn": [2.17, -2.1]}, "spin_polarisation_at_fermi_level_percent": 14, "with_spin_orbit": {"sizes_of_spin_moments_μB": {"V": 0.87, "Mn": 2.13}, "net_spin_moment_μB_per_formula_unit": 1.06}, "without_it_on_the_same_k_points": {"sizes_of_spin_moments_μB": {"V": 0.87, "Mn": 2.13}, "net_spin_moment_μB_per_formula_unit": 1.06}, "list_of_orders": [{"order": "spins opposed in 2/3 of the Mn–Mn pairs at 2.36 Å (no moment on V)", "energy_meV_per_magnetic_atom": -55}, {"order": "spins opposed in 1/4 of the Mn–Mn pairs at 2.36 Å and half of the Mn–V pairs at 2.77 Å", "energy_meV_per_magnetic_atom": -45}, {"order": "spins opposed in half of the Mn–Mn pairs at 2.36 Å and 3/4 of the Mn–V pairs at 2.77 Å", "energy_meV_per_magnetic_atom": -32}, {"order": "Mn opposed to V (spins opposed in none of the Mn–Mn pairs at 2.36 Å and all of the Mn–V pairs at 2.77 Å) (0.6 μB on V and 1.6 μB on Mn)", "energy_meV_per_magnetic_atom": 0}]}, "structure": {"cell": {"a": 6.73}, "sites": [["V", "4a", 0, 0, 0], ["W", "4c", 0.25, 0.25, 0.25], ["Mn", "16e", 0.6255, 0.6255, 0.6255]], "relaxed_in": "r²SCAN", "starting_structure": "a calculated one from the Alexandria database"}, "ground_state": {"method": "r²SCAN", "program": "dft", "energy_above_hull_meV_per_atom": 222}, "notes_on_the_results": {"notes": ["By their coarse meshes of k-points, the list's energies can be several meV off.", "The magnetic order is undecided, since the lowest states are too close to rank with confidence. One of them has opposed spins and no net moment, and the values are for another. Spins are opposed in 2/3 of the Mn–Mn pairs at 2.37 Å and in 2/3 at 2.39 Å.", "This is the lowest state found from 18 collinear starts. The list's distances and energies, per V or Mn atom, are from rougher runs with fewer k-points, on the structure relaxed from parallel spins. The order that ends lowest has 2/3 of Mn–Mn at 2.36 Å and half of Mn–V at 2.77 Å opposed. With the two compared states relaxed and with the full k-points, this state lies 66 meV per V or Mn atom below the state that parallel spins led to. The order that is lowest in the list ends 2.7 meV per V or Mn atom above this one. Some spins of a parallel start turned over by themselves, so there is no relaxed parallel state to compare with. The list leaves out further states, from −32 up.", "In its magnetic order, a distortion strains the crystal by up to 2.0% and shifts atoms by up to 0.04 Å, which is averaged out in the structure that is given."]}}